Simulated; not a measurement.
{"material": "amorphous SiO₂/largely crystalline HfO₂ with an oxide layer of 75% Ca and 25% V", "family": "dipole layers between amorphous silica and largely crystalline hafnia", "design": {"dopant": "Ca", "codopant": "V", "share": 25}, "added_cations_1e14_per_cm2": {"Ca": 5.44, "V": 1.81}, "method": "Learned potentials made this structure. NEP89 quenched the two films, and PET-MAD relaxed them, and then, with every mass set to 25 u, melted the middle of the stack at 5000 K, held it at 3200 K for 4.5 ps, cooled it to 1400 K in 9 ps and then to 100 K, and relaxed it. r²SCAN at 500 eV (PAW, Γ point, dipole correction) then relaxed it for up to 12 steps, towards 0.12 eV/Å. Atoms tagged 0 stayed where the potentials put them, and those tagged 2 moved as one body. The undoped stacks' and crystalline oxides' values were calculated beforehand in the DFT code, with the same PAW files. A threshold shift is the vacuum step of a blank, which is the same stack with a layer of HfO₂, less this stack's.", "check_against_measurements": "This method missed its check: for six elements, differences between mean shifts were 0.32 V off, where 0.25 was allowed and predicting no change gives 0.44. That supports a large change's direction, and not its size. The other quantities are unchecked. No measured shift was compared for Ca. No measured shift was compared for V.", "limits": "There is no silicon channel, gate metal or fixed charge, and the layer was put at the interface by hand. The potentials have no explicit long-range electrostatics. PET-MAD's energies favour large dipoles more than r²SCAN's do, so it probably exaggerates differences between layers. The slab's free faces can set its gap. The melt's height is fixed by an assumed volume for each oxide, which the added thickness mostly repeats.", "note": "This is one small glass. Its step scatters from glass to glass by 0.6 to 1.2 V, depending on the layer, so only the mean of many is a prediction. A state's shares are as the DFT code divides it among the atoms, and another division would give other shares.", "zero_of_the_shifts": "The blank only adds HfO₂ to HfO₂, which should shift nothing, yet its vacuum step lies 0.26 ± 0.05 V from that of the stack with no layer, for an unknown cause. So the zero of these shifts is unsure by about that much, and those from the blank were mostly more negative than the measured ones.", "threshold_shift_of_all_cells_V": {"mean": -0.585, "standard_error": 0.078, "cells": 127, "mean_from_the_stack_with_no_layer": -0.326}, "r2SCAN": {"vacuum_step_hafnia_less_silica_eV": -1.356, "slab_gap_eV": 2.673, "highest_filled_state_shares": {"Si": 0.04, "O": 0.95, "Hf": 0.0, "V": 0.0, "Ca": 0.01}, "lowest_empty_state_shares": {"Si": 0.01, "O": 0.27, "Hf": 0.02, "V": 0.69, "Ca": 0.02}, "threshold_shift_V": -0.337, "largest_force_left_eV_per_angstrom": 0.079, "dopants": {"Ca": {"effective_coordination_number": 4.41, "oxygen_bond_angstrom": 2.299, "share_of_its_oxygens_on_Si": 0.39, "share_of_its_oxygens_on_Hf": 0.52}, "V": {"effective_coordination_number": 3.83, "oxygen_bond_angstrom": 1.708, "share_of_its_oxygens_on_Si": 0.25, "share_of_its_oxygens_on_Hf": 0.38}}, "Si_O_Si_bridges": 43, "oxygens_on_one_Si": 10, "O_O_bonds": 0}, "structure_from_the_learned_potentials": {"cell_angstrom": [10.5, 10.5, 29.0], "elements": "Si O O O O O Si O O O O O Si Si O Si O O O Si O O O Si O Si Si Si O O Si Si O Si Si Si O O O Si Si O Si O O Si O O O O O Si O Si O O O O Si O Si O Si O O O O O O O O O O O O O O O Hf Hf O O O O O Hf Hf Hf Hf O O O O O O O Hf O Hf Hf O Hf O Hf Hf O O O O O Hf O O O O O O Hf O O O Hf O O Hf Hf O Hf O O Hf O Hf Hf O Hf O O O O O O Hf Hf O O O O V Ca Ca O Ca O O O V Ca Ca O O Ca O", "tags": "1101111100111111100001001000011101100010000010000010101010100010111001111112221212212121112122112122222122211121121221121211111222122122111222111111111111111111111", "positions_angstrom": [[9.108, 1.199, 11.561], [3.049, 4.753, 15.287], [5.498, 1.942, 7.777], [5.965, 8.672, 11.779], [3.916, 0.557, 14.6], [3.84, 7.417, 10.194], [2.548, 6.735, 9.442], [1.624, 5.44, 12.984], [8.62, 5.064, 6.677], [3.021, 6.167, 7.983], [2.356, 1.287, 11.979], [7.974, 2.244, 11.78], [4.89, 8.623, 10.54], [5.204, 1.238, 13.868], [7.335, 5.404, 11.636], [10.291, 6.156, 16.134], [8.398, 7.747, 10.929], [2.45, 4.68, 5.774], [6.457, 4.384, 8.006], [3.416, 8.642, 6.238], [3.221, 0.674, 7.417], [8.345, 5.825, 9.174], [1.993, 8.897, 7.034], [6.089, 3.212, 6.954], [10.147, 7.508, 15.296], [8.752, 9.887, 7.299], [2.376, 6.126, 6.468], [6.188, 8.374, 7.789], [5.011, 3.895, 5.951], [3.881, 1.781, 9.906], [0.971, 5.08, 11.523], [3.73, 0.887, 11.252], [9.232, 0.253, 6.0], [8.465, 6.106, 10.787], [1.796, 4.56, 14.359], [0.744, 7.982, 7.56], [3.233, 3.182, 7.77], [9.786, 8.64, 7.472], [1.225, 7.657, 9.104], [7.53, 5.58, 7.793], [8.826, 3.444, 6.578], [0.48, 1.343, 7.617], [0.002, 1.269, 6.057], [3.533, 9.895, 5.208], [2.03, 5.556, 10.402], [3.462, 3.5, 6.17], [7.404, 2.807, 6.107], [4.726, 8.61, 7.171], [8.807, 0.345, 8.618], [3.287, 2.171, 5.263], [7.803, 1.674, 16.238], [3.953, 1.818, 8.318], [8.519, 10.151, 11.68], [2.821, 0.724, 5.81], [0.924, 3.462, 11.474], [9.991, 2.781, 5.65], [4.968, 1.277, 12.223], [9.069, 2.975, 8.12], [7.62, 8.757, 11.94], [6.768, 6.92, 7.371], [9.789, 1.638, 8.677], [0.836, 6.633, 6.63], [1.152, 2.236, 12.506], [7.237, 9.408, 7.125], [3.864, 9.862, 10.769], [10.072, 1.575, 10.252], [10.34, 1.291, 12.69], [3.229, 7.18, 5.557], [1.272, 0.677, 5.296], [10.015, 5.733, 11.289], [6.532, 0.298, 14.164], [5.977, 8.708, 9.339], [0.985, 5.455, 19.814], [1.951, 9.232, 13.562], [8.889, 1.838, 20.154], [10.021, 5.423, 23.743], [1.964, 5.429, 23.782], [7.532, 3.681, 21.974], [2.382, 1.972, 18.581], [0.816, 0.174, 23.363], [9.451, 0.044, 14.919], [10.058, 3.673, 21.786], [1.965, 8.923, 23.782], [3.379, 7.204, 18.184], [4.765, 5.435, 23.724], [10.299, 0.186, 19.679], [3.396, 8.928, 22.248], [10.274, 3.676, 19.648], [2.361, 5.352, 18.362], [3.714, 0.345, 18.146], [4.767, 1.934, 23.726], [1.18, 0.371, 18.062], [10.058, 7.175, 21.786], [4.806, 7.18, 21.766], [0.943, 1.954, 20.003], [6.174, 2.034, 19.935], [8.649, 5.431, 22.27], [6.213, 7.51, 17.966], [8.648, 1.931, 22.27], [0.816, 7.176, 23.365], [7.534, 7.183, 21.975], [6.056, 0.183, 23.358], [4.765, 8.932, 23.722], [2.556, 9.14, 18.265], [0.817, 3.675, 23.365], [2.278, 0.175, 21.964], [4.805, 3.678, 21.77], [6.524, 3.651, 17.966], [8.926, 8.917, 20.167], [8.947, 5.356, 20.045], [6.058, 3.682, 23.357], [6.315, 5.693, 16.066], [8.783, 7.388, 18.103], [7.205, 5.433, 23.787], [3.654, 1.973, 20.143], [2.28, 3.678, 21.968], [10.021, 8.931, 23.742], [7.52, 9.008, 18.55], [3.646, 5.41, 20.062], [1.967, 1.924, 23.782], [6.12, 8.957, 20.023], [6.058, 7.183, 23.355], [6.142, 5.56, 19.575], [0.746, 6.434, 17.461], [4.945, 7.235, 19.599], [7.299, 5.688, 17.724], [8.996, 0.084, 18.179], [3.397, 1.928, 22.25], [7.208, 1.934, 23.792], [7.53, 0.184, 21.976], [5.138, 3.788, 19.627], [7.205, 8.934, 23.788], [3.396, 5.43, 22.25], [5.06, 0.266, 19.7], [2.277, 7.178, 21.963], [8.648, 8.934, 22.269], [9.175, 3.179, 18.08], [4.277, 8.307, 14.619], [3.754, 3.683, 18.093], [4.804, 0.181, 21.769], [10.025, 1.925, 23.739], [10.056, 0.171, 21.783], [10.098, 7.038, 19.605], [7.626, 1.92, 18.457], [8.954, 5.317, 16.527], [0.815, 8.728, 19.232], [6.435, 0.234, 18.212], [1.469, 2.955, 13.957], [7.829, 0.2, 15.372], [6.396, 3.543, 12.137], [10.297, 9.255, 16.686], [5.512, 2.762, 14.211], [6.401, 7.648, 14.975], [1.235, 3.593, 18.005], [7.579, 9.29, 16.306], [2.19, 9.16, 16.259], [3.086, 9.43, 14.746], [9.728, 3.135, 16.005], [10.173, 8.809, 13.432], [0.45, 4.926, 15.228], [7.931, 8.356, 13.459], [4.977, 3.945, 16.008], [3.608, 9.024, 20.062]]}, "structure_after_r2SCAN": {"cell_angstrom": [10.5, 10.5, 29.0], "elements": "Si O O O O O Si O O O O O Si Si O Si O O O Si O O O Si O Si Si Si O O Si Si O Si Si Si O O O Si Si O Si O O Si O O O O O Si O Si O O O O Si O Si O Si O O O O O O O O O O O O O O O Hf Hf O O O O O Hf Hf Hf Hf O O O O O O O Hf O Hf Hf O Hf O Hf Hf O O O O O Hf O O O O O O Hf O O O Hf O O Hf Hf O Hf O O Hf O Hf Hf O Hf O O O O O O Hf Hf O O O O V Ca Ca O Ca O O O V Ca Ca O O Ca O", "tags": "1101111100111111100001001000011101100010000010000010101010100010111001111112221212212121112122112122222122211121121221121211111222122122111222111111111111111111111", "positions_angstrom": [[9.145, 1.178, 11.591], [3.102, 4.784, 15.207], [5.498, 1.942, 7.777], [5.984, 8.646, 11.778], [3.929, 0.52, 14.549], [3.849, 7.414, 10.195], [2.556, 6.736, 9.44], [1.625, 5.45, 12.956], [8.62, 5.064, 6.677], [3.021, 6.167, 7.983], [2.414, 1.301, 12.004], [8.019, 2.21, 11.913], [4.906, 8.614, 10.546], [5.224, 1.225, 13.854], [7.373, 5.356, 11.628], [10.315, 6.205, 16.115], [8.409, 7.715, 10.942], [2.45, 4.68, 5.774], [6.457, 4.384, 8.006], [3.416, 8.642, 6.238], [3.221, 0.674, 7.417], [8.35, 5.825, 9.166], [1.993, 8.897, 7.034], [6.089, 3.212, 6.954], [10.16, 7.545, 15.264], [8.752, 9.887, 7.299], [2.376, 6.126, 6.468], [6.188, 8.374, 7.789], [5.011, 3.895, 5.951], [3.895, 1.768, 9.903], [0.991, 5.062, 11.5], [3.768, 0.887, 11.254], [9.232, 0.253, 6.0], [8.486, 6.08, 10.777], [1.815, 4.585, 14.336], [0.744, 7.982, 7.56], [3.233, 3.182, 7.77], [9.786, 8.64, 7.472], [1.232, 7.658, 9.106], [7.53, 5.58, 7.793], [8.826, 3.444, 6.578], [0.48, 1.343, 7.617], [0.002, 1.269, 6.057], [3.533, 9.895, 5.208], [2.058, 5.542, 10.389], [3.462, 3.5, 6.17], [7.404, 2.807, 6.107], [4.726, 8.61, 7.171], [8.807, 0.345, 8.618], [3.287, 2.171, 5.263], [7.805, 1.706, 16.2], [3.953, 1.818, 8.318], [8.562, 10.122, 11.676], [2.821, 0.724, 5.81], [0.965, 3.445, 11.463], [9.991, 2.781, 5.65], [5.019, 1.274, 12.206], [9.069, 2.975, 8.12], [7.64, 8.738, 11.945], [6.768, 6.92, 7.371], [9.789, 1.638, 8.677], [0.836, 6.633, 6.63], [1.192, 2.234, 12.512], [7.237, 9.408, 7.125], [3.888, 9.856, 10.787], [10.05, 1.59, 10.255], [10.411, 1.249, 12.676], [3.229, 7.18, 5.557], [1.272, 0.677, 5.296], [10.038, 5.707, 11.252], [6.542, 0.276, 14.144], [5.983, 8.705, 9.339], [0.954, 5.535, 19.798], [1.967, 9.195, 13.518], [8.856, 1.903, 20.125], [9.981, 5.497, 23.714], [1.924, 5.503, 23.754], [7.492, 3.755, 21.946], [2.342, 2.046, 18.554], [0.776, 0.248, 23.334], [9.466, 0.045, 14.891], [10.018, 3.747, 21.757], [1.925, 8.997, 23.754], [3.365, 7.277, 18.167], [4.726, 5.509, 23.695], [10.265, 0.259, 19.652], [3.356, 9.002, 22.219], [10.243, 3.752, 19.617], [2.342, 5.43, 18.354], [3.68, 0.409, 18.125], [4.727, 2.009, 23.697], [1.151, 0.436, 18.038], [10.018, 7.249, 21.758], [4.767, 7.254, 21.737], [0.913, 2.029, 19.976], [6.145, 2.096, 19.914], [8.609, 5.505, 22.242], [6.204, 7.562, 17.946], [8.609, 2.005, 22.241], [0.776, 7.25, 23.336], [7.494, 7.257, 21.946], [6.017, 0.257, 23.329], [4.726, 9.006, 23.693], [2.528, 9.208, 18.25], [0.778, 3.749, 23.336], [2.238, 0.249, 21.936], [4.766, 3.752, 21.741], [6.504, 3.709, 17.954], [8.89, 8.994, 20.14], [8.908, 5.427, 19.986], [6.019, 3.756, 23.328], [6.34, 5.728, 16.068], [8.776, 7.464, 18.076], [7.166, 5.507, 23.758], [3.622, 2.053, 20.108], [2.241, 3.752, 21.939], [9.981, 9.005, 23.713], [7.49, 9.074, 18.529], [3.616, 5.478, 20.042], [1.928, 1.998, 23.753], [6.086, 9.026, 19.996], [6.019, 7.257, 23.326], [6.11, 5.624, 19.556], [0.757, 6.522, 17.436], [4.926, 7.304, 19.574], [7.31, 5.742, 17.727], [8.974, 0.146, 18.152], [3.358, 2.002, 22.222], [7.169, 2.008, 23.764], [7.49, 0.258, 21.947], [5.105, 3.848, 19.602], [7.166, 9.008, 23.759], [3.357, 5.504, 22.221], [5.026, 0.335, 19.672], [2.238, 7.252, 21.934], [8.608, 9.008, 22.24], [9.146, 3.233, 18.056], [4.264, 8.267, 14.611], [3.727, 3.764, 18.06], [4.765, 0.255, 21.74], [9.986, 1.999, 23.71], [10.017, 0.245, 21.754], [10.074, 7.116, 19.591], [7.597, 1.978, 18.438], [8.983, 5.37, 16.525], [0.785, 8.799, 19.213], [6.403, 0.298, 18.185], [1.476, 2.979, 13.956], [7.849, 0.232, 15.343], [6.406, 3.515, 12.13], [10.278, 9.281, 16.677], [5.522, 2.747, 14.211], [6.411, 7.69, 14.992], [1.199, 3.678, 17.991], [7.577, 9.341, 16.294], [2.189, 9.2, 16.231], [3.083, 9.403, 14.714], [9.729, 3.209, 15.994], [10.198, 8.803, 13.393], [0.496, 4.971, 15.233], [7.947, 8.348, 13.462], [4.995, 3.975, 15.996], [3.573, 9.097, 20.038]]}, "run_times": ["melt and quench of 2 cells with the learned potential PET-MAD, 64 runs (163 atoms): 2,409 to 5,309 s each on 4 vCPUs (AMD EPYC, Intel Xeon).", "r²SCAN relaxation, 127 runs (163 atoms): 123 to 1,104 s each on 16 vCPUs (AMD EPYC, Intel Xeon).", "HSE06 single point, 4 runs (163 atoms): 705 to 958 s each on 16 vCPUs (AMD EPYC, Intel Xeon)."]}